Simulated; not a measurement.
{"formula": "C10H9Cl2N3Zn", "space_group": "P-1", "property": "Bader charges", "method": {"name": "r²SCAN+rVV10, with Bader's analysis of the density", "program": "our DFT code", "known_error": "In our tests on over 100 crystals, our DFT code's and VASP's mean charges of an element differed by 0.01 e in the median, and by about 0.3 e at most, in perchlorates, where our DFT code's match a calculation with all the electrons."}, "notes": ["Sites are numbered by element in the order of the structure's list, and are given only where an element's atoms differ by 0.05 e or more.", "A Bader charge is not an oxidation state: in a salt it's usually smaller, and in an alloy it also counts how the atoms share the space.", "Our own script averages the atoms' charges, and gives any maximum of the density on a bond between two like atoms of a non-metal or metalloid to those atoms.", "The remaining notes are on the crystal's structure and ground state.", "In a crystal of molecules, the gap in r²SCAN+rVV10 was typically 35 to 45% narrower than by G₀W₀ in our tests."], "structure": {"cell": {"a": 7.22, "b": 8.484, "c": 9.268, "alpha": 75.61, "beta": 89.97, "gamma": 83.91}, "sites": [["Zn", "2i", 0.2407, 0.3099, 0.3442], ["C", "2i", 0.1468, 0.1626, 0.8037], ["C", "2i", 0.1534, 0.1803, 0.6523], ["C", "2i", 0.1966, 0.2902, 0.8608], ["C", "2i", 0.2459, 0.4302, 0.7648], ["C", "2i", 0.2443, 0.4418, 0.6111], ["C", "2i", 0.2683, 0.6165, 0.1258], ["C", "2i", 0.2927, 0.6454, 0.3668], ["C", "2i", 0.3089, 0.7734, 0.0644], ["C", "2i", 0.333, 0.8077, 0.3125], ["C", "2i", 0.3424, 0.8705, 0.1612], ["N", "2i", 0.2022, 0.3167, 0.5567], ["N", "2i", 0.2618, 0.5514, 0.274], ["N", "2i", 0.288, 0.5865, 0.5191], ["H", "2i", 0.1026, 0.0519, 0.8742], ["H", "2i", 0.119, 0.0837, 0.6027], ["H", "2i", 0.1935, 0.2794, 0.98], ["H", "2i", 0.2829, 0.5335, 0.8033], ["H", "2i", 0.2386, 0.5358, 0.0566], ["H", "2i", 0.3203, 0.6694, 0.5761], ["H", "2i", 0.3153, 0.8168, 0.9447], ["H", "2i", 0.3578, 0.8807, 0.3899], ["H", "2i", 0.3749, 0.9954, 0.1198], ["Cl", "2i", 0.0167, 0.2113, 0.2447], ["Cl", "2i", 0.4802, 0.8196, 0.6875]], "relaxed_in": "r²SCAN+rVV10", "starting_structure": "a measured one from the Crystallography Open Database"}, "values": {"mean_charges_e": {"Zn": 1.19, "C": 0.3, "N": -1.36, "H": 0.14, "Cl": -0.68}, "charges_of_unlike_sites_e": {"C1": 0.0, "C2": 0.49, "C3": -0.03, "C4": 0.0, "C5": 1.02, "C6": 0.49, "C7": 1.02, "C8": -0.01, "C9": 0.0, "C10": -0.02, "H1": 0.09, "H2": 0.11, "H3": 0.1, "H4": 0.1, "H5": 0.07, "H6": 0.48, "H7": 0.11, "H8": 0.12, "H9": 0.09}, "mean_basin_volumes_Å3": {"Zn": 11.8, "C": 10.0, "N": 13.2, "H": 5.9, "Cl": 33.1}}, "ground_state": {"method": "r²SCAN+rVV10", "program": "our DFT code", "energy_above_hull_meV_per_atom": 186, "magnetic_order": "none"}, "run_times": {"this_property": ["Our DFT code, r²SCAN+rVV10 single point with Bader charges (50 atoms, 75 k-points): 33 s on 16 vCPUs (AMD EPYC)."]}}